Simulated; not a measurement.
{"formula": "LaPtIn", "space_group": "Pnma", "property": "electric field gradients and quadrupole couplings", "method": {"name": "r²SCAN", "program": "dft", "known_error": "These runs use's own PAW data, which differ from the ground state's."}, "notes": ["The gradients are for atoms at rest. Vzz is the tensor's principal value of largest size. A coupling is the size of eQVzz/h, for the isotope's tabulated quadrupole moment Q (Stone, IAEA, INDC(NDS)-0833, 2021).", "Spin–orbit coupling is left out, which can move the gradients at and beside Pt and In. In our tests it moved some heavy elements' by next to nothing, and Bi's in Bi₂Se₃ by over half.", "We haven't compared a gradient at Pt with measurement, so the known error doesn't cover it."], "caution": "Some of these results are doubtful; see the notes after them.", "values": {"sites": {"La": {"Vzz_1e21_V_per_m2": 8.17, "asymmetry": 0.51, "isotope": "139La", "quadrupole_coupling_size_MHz": 40.7, "highest_NQR_line_MHz": 8.48}, "Pt": {"Vzz_1e21_V_per_m2": 32.7, "asymmetry": 0.09, "Vzz_axis": "at 68° to its shortest bond (to In)"}, "In": {"Vzz_1e21_V_per_m2": -7.21, "asymmetry": 0.81, "isotope": "115In", "quadrupole_coupling_size_MHz": 135, "highest_NQR_line_MHz": 21.2}}}, "structure": {"cell": {"a": 7.359, "b": 4.63, "c": 8.433}, "sites": [["La", "4c", 0.0377, 0.25, 0.1808], ["Pt", "4c", 0.2582, 0.25, 0.8839], ["In", "4c", 0.1427, 0.25, 0.5643]], "relaxed_in": "r²SCAN", "starting_structure": "a calculated one from the Alexandria database"}, "ground_state": {"method": "r²SCAN", "program": "dft", "energy_above_hull_meV_per_atom": 17, "magnetic_order": "none"}, "notes_on_the_results": {"notes": ["Among the atoms of Pt, Vzz lies along 2 different directions.", "By Löwdin's projections in the DFT code, Pt's d orbitals hold 9.01 electrons, and dxy + dx²−y² − (dxz + dyz)/2 − dz² is +0.01, with z along the axis of Vzz. These counts move charge from anions to cations, so they compare only between sites with like neighbours, and to about 0.03 electron. A positive imbalance makes Vzz more positive, but uneven p orbitals, which aren't counted, often outweigh it.", "The gradient at Pt is what is left of large parts that cancel.", "At La and In, a coarser mesh of k-points may change the gradient by up to a quarter, or by 0.04 × 10²¹ V/m² where it is small.", "Where the asymmetry is near 1, Vzz's sign and axis say little.", "The remaining notes are on the crystal's structure and ground state.", "The crystal lies 17 meV per atom above another structure of this formula, one from the Materials Project in space group P-62m."]}, "run_times": {"this_property": ["r²SCAN single point with electric field gradients (12 atoms, 660 k-points): 1.9 min on 4 vCPUs (Intel Xeon).", "r²SCAN single point with electric field gradients on a coarser k-mesh as a check (12 atoms, 320 k-points): 25 s on 4 vCPUs (Intel Xeon).", "r²SCAN single point (12 atoms, 320 k-points): 15 s on 16 vCPUs (Intel Xeon).", "Together these used 13 vCPU-minutes."]}}